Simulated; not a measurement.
{"formula": "Ce8CoGa3", "space_group": "P6_3mc", "property": "magnetic moments under pressure", "method": {"name": "r²SCAN, from cells of slightly less and more volume with the shape and atoms relaxed, at 0 K", "program": "dft", "known_error": "In our tests of r²SCAN on three strongly magnetic metals, the net moment's fall with pressure was within 12% of the measured one in two of them, but three times too small in YFe₂, and in 29 crystals whose d ln m/d ln V was 1 or more, another meta-GGA found no magnetic order in half, and typically differed by a factor of two in the rest."}, "notes": ["The remaining notes are on the crystal's structure and ground state.", "r²SCAN leaves the 4f electron of trivalent Ce at the Fermi level, which can make an insulator a metal. A partly filled 4f shell has several states in r²SCAN, and a calculation can end in one that is up to 0.1 eV per atom above the lowest. r²SCAN puts the magnetic metals Cr, Fe and Co too low in energy beside many of their compounds, so one that has been made can seem unstable, most of all where that element is among its competing phases.", "r²SCAN can give a metal moments that are too large, or that the real one lacks, and can choose the wrong order."], "caution": "Some of these results are doubtful; see the notes after them.", "values": {"log_moment_slope_with_log_volume": 2.03, "hydrostatic_bulk_modulus_GPa": 36.6}, "structure": {"cell": {"a": 10.241, "c": 6.575}, "sites": [["Ce", "2a", 0, 0, 0], ["Ce", "2b", "1/3", "2/3", 0.1331], ["Ce", "6c", 0.1739, 0.8261, 0.7506], ["Ce", "6c", 0.4682, 0.5318, 0.5226], ["Co", "2b", "1/3", "2/3", 0.8129], ["Ga", "6c", 0.1665, 0.8335, 0.2554]], "relaxed_in": "r²SCAN", "starting_structure": "a calculated one from the Materials Project"}, "ground_state": {"method": "r²SCAN", "program": "dft", "energy_above_hull_meV_per_atom": 31, "magnetic_order": "ferromagnetic"}, "notes_on_the_results": {"notes": ["With 2% less and more volume (steps of 0.02 in ln V), and the shape and atoms relaxed, in the same magnetic order, the pressure changes by +0.77 and −0.69 GPa, which is a bulk modulus of 36.6 GPa. Each 1% of volume changes a by 0.33% and c by 0.35%.", "The integral of the spin density's size, which is 0.69 μB per atom, changes by −4.46% when squeezed and by +3.66% when stretched, so d ln m/d ln V is 2.03. The net moment changes by −0.291 and +0.229 μB per formula unit.", "Its elastic constants didn't settle whether the structure is mechanically stable, and these results are for it with its symmetry kept."]}, "run_times": {"this_property": ["r²SCAN relaxation in a fixed cell, 5 runs (24 atoms, 200 k-points, spin-polarised): from 15 min (3 steps) to 33 min (8 steps) on 16 vCPUs, summing to 2.0 h."]}}